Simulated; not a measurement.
{"formula": "Ca3YPd4", "space_group": "P4/mmm", "property": "plasma frequency and Fermi velocity", "method": {"name": "r²SCAN", "program": "The DFT code and BoltzTraP2 26.3.1", "known_error": "In our tests on 28 metals, its plasma frequencies missed the measured ones by 13% in the median and were mostly too high, most of all in the magnets Fe and FeSn, at 1.7 and 2.6 times the measured."}, "notes": ["BoltzTraP2 interpolated the bands from 784 irreducible k-points. The sums over the Fermi surface are at 300 K, without spin–orbit coupling. The plasma frequency is Drude's, unscreened. All electrons are taken to have one mean free path λ, which isn't calculated. Correlations that make electrons heavier are left out."], "structure": {"cell": {"a": 3.504, "c": 14.085}, "sites": [["Ca", "1a", 0, 0, 0], ["Ca", "2g", 0, 0, 0.2484], ["Y", "1b", 0, 0, 0.5], ["Pd", "2h", 0.5, 0.5, 0.1248], ["Pd", "2h", 0.5, 0.5, 0.3848]], "relaxed_in": "r²SCAN", "starting_structure": "a calculated one from the Alexandria database"}, "values": {"plasma_frequency_eV": 4.81, "rms_fermi_velocity_1e5_m_per_s": 7.78, "resistivity_times_mean_free_path_1e-16_ohm_m2": 17.6, "lowest_plasma_frequency_eV": 4.5, "highest_plasma_frequency_eV": 4.95, "resistivity_times_mean_free_path_along_best_axis_1e-16_ohm_m2": 16.0, "resistivity_times_mean_free_path_along_worst_axis_1e-16_ohm_m2": 21.9}, "ground_state": {"method": "r²SCAN", "program": "dft", "energy_above_hull_meV_per_atom": 2, "magnetic_order": "none"}, "notes_on_the_results": {"notes": ["The plasma frequency is 4.95 eV in the ab plane and 4.50 along c, with a root mean square of 4.81. On their own k-mesh, these sums have 0.32 states per eV and atom at the Fermi level.", "The resistivity times λ is 16.0 × 10⁻¹⁶ Ω m² in the ab plane and 21.9 along c, with a harmonic mean of 17.6."]}, "run_times": {"this_property": ["r²SCAN single point with band energies, 2 runs (8 atoms, 256 k-points): 18 s (bands at 63 k-points) and 23 s (bands at 128 k-points) on 4 vCPUs (AMD EPYC).", "r²SCAN single point with band energies, 5 runs (8 atoms, 256 k-points): from 19 s to 25 s (both of those: bands at 320 k-points) on 16 vCPUs (AMD EPYC), summing to 1.8 min.", "BoltzTraP2, band interpolation and Boltzmann transport, 4 runs (8 atoms): from 12 s (6 bands, 63 irreducible k-points) to 19 s (7 bands, 784 irreducible k-points) on 4 vCPUs (AMD EPYC), summing to 61 s.", "Together these used 36 vCPU-minutes."]}}